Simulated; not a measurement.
{"formula": "Pd8Bi4S", "space_group": "Pmm2", "property": "plasma frequency and Fermi velocity", "method": {"name": "r²SCAN", "program": "The DFT code and BoltzTraP2 26.3.1", "known_error": "In our tests on 28 metals, its plasma frequencies missed the measured ones by 13% in the median and were mostly too high, most of all in the magnets Fe and FeSn, at 1.7 and 2.6 times the measured."}, "notes": ["BoltzTraP2 interpolated the bands from 1001 irreducible k-points. The sums over the Fermi surface are at 300 K, without spin–orbit coupling. The plasma frequency is Drude's, unscreened. All electrons are taken to have one mean free path λ, which isn't calculated. Correlations that make electrons heavier are left out."], "structure": {"cell": {"a": 3.729, "b": 4.408, "c": 15.038}, "sites": [["Pd", "1a", 0, 0, 0], ["Pd", "1a", 0, 0, 0.3058], ["Pd", "1b", 0, 0.5, 0.1215], ["Pd", "1b", 0, 0.5, 0.7785], ["Pd", "1c", 0.5, 0, 0.4555], ["Pd", "1c", 0.5, 0, 0.7424], ["Pd", "1d", 0.5, 0.5, 0.275], ["Pd", "1d", 0.5, 0.5, 0.613], ["Bi", "1a", 0, 0, 0.6049], ["Bi", "1b", 0, 0.5, 0.4184], ["Bi", "1c", 0.5, 0, 0.1605], ["Bi", "1d", 0.5, 0.5, 0.9691], ["S", "1a", 0, 0, 0.8407]], "relaxed_in": "r²SCAN", "starting_structure": "a calculated one from the Alexandria database"}, "values": {"plasma_frequency_eV": 3.45, "rms_fermi_velocity_1e5_m_per_s": 4.11, "resistivity_times_mean_free_path_1e-16_ohm_m2": 18.5, "lowest_plasma_frequency_eV": 1.77, "highest_plasma_frequency_eV": 4.36, "resistivity_times_mean_free_path_along_best_axis_1e-16_ohm_m2": 11.9, "resistivity_times_mean_free_path_along_worst_axis_1e-16_ohm_m2": 55.5}, "ground_state": {"method": "r²SCAN", "program": "dft", "energy_above_hull_meV_per_atom": 105, "magnetic_order": "none"}, "notes_on_the_results": {"notes": ["The plasma frequency is 4.36 eV along b, 3.69 along a and 1.77 along c, with a root mean square of 3.45. On their own k-mesh, these sums have 0.51 states per eV and atom at the Fermi level.", "The resistivity times λ is 11.9 × 10⁻¹⁶ Ω m² along b, 16.6 along a and 55.5 along c, with a harmonic mean of 18.5."]}, "run_times": {"this_property": ["r²SCAN single point with band energies, 8 runs (13 atoms, 196 k-points): from 25 s (bands at 70 k-points) to 1.9 min (bands at 320 k-points) on 16 vCPUs, summing to 8.3 min.", "BoltzTraP2, band interpolation and Boltzmann transport, 4 runs (13 atoms): from 3 s (8 bands, 70 irreducible k-points) to 7 s (10 bands, 1,001 irreducible k-points) on 4 vCPUs (Intel Xeon), summing to 18 s.", "Together these used 2.2 vCPU-hours."]}}